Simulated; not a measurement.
{"title": "The residual resistivity of Al (fcc) with Ge on sites of Al, 12.0 for each 100 of all its sites", "composition, at.%": {"Al": 88.0, "Ge": 12.0}, "the perfect crystal": "Al (fcc), Fm-3m (225)", "series": ["The residual resistivity of Al (fcc) with Ge on sites of Al", "The residual resistivity of Al (fcc) with defects, about 12 for each 100 of all the crystal's sites", "The residual resistivity of metals with Ge on sites of the host, about 12 for each 100 of all the crystal's sites"], "method": "The Kubo–Greenwood formula, summed by our own script on the levels and velocities of plane-wave PAW DFT in VASP 6.6.1, in r²SCAN, PBEsol and LDA, all on structures that PBEsol relaxed at 400 eV on 2×2×2 k-points. Each method has one self-consistent run on each cell, on 8 other inequivalent k-points, at 400 eV, with a Gaussian smearing of 0.1 eV and the PBE PAW datasets Al and Ge. The runs have no spin, and no moments were tried. A periodic cell conducts perfectly by itself, so each one's conductivity, as a mean over directions, was summed with an added scattering rate η of 0.1 to 0.5 eV (a Lorentzian's half width), and fitted to 1/(ρ + aη) + cη. The result is the cells' mean ρ, and the extrapolation is our own. The atoms are at rest, so it leaves out phonons, as well as grain boundaries, surfaces, spin–orbit coupling and localisation beyond the cell.", "structures found by": "Three supercells of different shapes each had 208 Al sites. In each, 25 random Al atoms were replaced by Ge. Each cell was shaken and relaxed on the learned potential PET-MAD, and PBEsol then relaxed its atoms and its cell. The disorder is frozen in, and wasn't annealed. We didn't calculate whether the crystal would hold so much, or would hold it in this form, so a real film may instead have other defects, clusters or a second phase.", "our tests": "We compared about 680 of our results with about 3 defects for each 100 sites, in PBEsol, with the dilute limit by another method and program, which they needn't match exactly. In hosts with ample carriers, about 530 defects with no spin gave a median of 0.99 times that limit, with four fifths between 0.78 and 1.22 times, and all between 0.3 and 2.5. Another 70 weak scatterers, whose limit is under 5 µΩ·cm, gave 0.8 to 2.3 times, and 34 that were run with spin 0.2 to 1.9. In semimetals and other hosts with few carriers, 46 gave 0.1 to 3.3 times. That leaves out the cases that we call unresolved and ten whose guests lay in another place, and no larger amount was compared. The functionals share these errors, so their spread is no bound on them.", "lab check": "This method narrowly passed its lab check on crystals. r²SCAN (or PBEsol, for three with moments) was off by a factor of 1.32 on average, where our limit for passing is 1.35, against the measured residual resistivities of 21 crystals with 2 to 26% of vacancies or solutes. It gave 0.6 to 1.3 times the measured value, but 3.5 times for one nitride whose perfect crystal is unstable. It put in the right order all ten pairs that differ only in amount, and whose measured values differ by over 20%. None had interstitials or exchanged atoms, and none was of NiAl, TiN, Ru, Mo, Rh or Ir.", "results": {"r²SCAN": {"the residual resistivity, in µΩ·cm": 7.3, "the same from each cell alone, µΩ·cm": [7.0, 7.6, 7.3], "the same from η of 0.2 to 0.6 eV, µΩ·cm": 7.7, "the same for the perfect crystal, which should give zero, µΩ·cm": 0.0, "states at the Fermi level, per eV and atom": 0.38, "the perfect crystal's states there": 0.41}, "PBEsol": {"the residual resistivity, in µΩ·cm": 6.4, "the same from each cell alone, µΩ·cm": [6.5, 6.5, 6.2], "the same from η of 0.2 to 0.6 eV, µΩ·cm": 6.7, "the same for the perfect crystal, which should give zero, µΩ·cm": 0.1, "states at the Fermi level, per eV and atom": 0.41, "the perfect crystal's states there": 0.43}, "LDA": {"the residual resistivity, in µΩ·cm": 6.3, "the same from each cell alone, µΩ·cm": [6.5, 6.3, 6.1], "the same from η of 0.2 to 0.6 eV, µΩ·cm": 6.6, "the same for the perfect crystal, which should give zero, µΩ·cm": 0.1, "states at the Fermi level, per eV and atom": 0.41, "the perfect crystal's states there": 0.42}}, "the methods' range, as % of their mean": 15, "the resistivity over the number of defects for each 100 of all the sites, µΩ·cm": {"r²SCAN": 0.61, "PBEsol": 0.53, "LDA": 0.52}, "each element's rough share of the states at the Fermi level within the atoms' spheres, in r²SCAN, %": {"Al": 75, "Ge": 24}, "the relaxed cells, in PBEsol": {"density, g/cm³": 3.28, "the perfect crystal's density, g/cm³": 2.76, "swelling over the perfect crystal with as many sites, % by volume (unsure by 0.5 points or more)": 1.4, "the largest principal strain of any cell against the perfect crystal, at equal volumes, % (unsure by up to 2 points)": 1.5, "rms move of the atoms from their sites, Å": 0.04, "shortest and typical distance from an atom of the first element to the nearest of the second, Å": {"Ge–Ge": [2.86, 3.0], "Ge–Al": [2.75, 2.8], "Al–Al": [2.8, 2.82]}}, "the first cell": {"vectors, Å": [[3.927, -9.984, 10.079], [4.096, -8.127, -12.304], [14.057, 6.052, -0.064]], "atoms, Å": [["Al", 18.1, -4.07, -10.37], ["Al", 18.1, -6.09, -8.32], ["Al", 18.08, -8.09, -6.3], ["Al", 16.07, -12.05, -4.27], ["Al", 18.08, -10.06, -4.28], ["Al", 20.09, -8.05, -4.28], ["Al", 18.04, -12.05, -2.27], ["Al", 12.1, -6.12, -10.32], ["Al", 14.09, -4.08, -10.3], ["Al", 16.1, -2.06, -10.3], ["Al", 10.07, -10.11, -8.3], ["Al", 12.09, -8.09, -8.29], ["Al", 14.12, -6.1, -8.29], ["Al", 16.1, -4.06, -8.3], ["Al", 10.07, -12.1, -6.27], ["Al", 12.07, -10.09, -6.28], ["Al", 14.07, -8.08, -6.27], ["Al", 16.1, -6.07, -6.26], ["Al", 18.09, -4.06, -6.26], ["Al", 10.06, -14.09, -4.23], ["Al", 12.07, -12.08, -4.25], ["Al", 14.06, -10.07, -4.25], ["Al", 16.07, -8.07, -4.26], ["Al", 18.08, -6.04, -4.25], ["Al", 10.03, -16.09, -2.22], ["Al", 12.08, -14.07, -2.22], ["Al", 14.04, -12.05, -2.24], ["Al", 16.06, -10.03, -2.23], ["Al", 18.07, -8.04, -2.23], ["Al", 18.05, -10.01, -0.2], ["Al", 20.06, -8.01, -0.19], ["Al", 6.08, -8.1, -10.3], ["Al", 10.13, -4.07, -10.29], ["Al", 8.09, -8.13, -8.26], ["Al", 10.09, -6.09, -8.26], ["Al", 14.11, -2.04, -8.25], ["Al", 16.11, -0.05, -8.29], ["Al", 8.07, -10.11, -6.23], ["Al", 10.07, -8.09, -6.25], ["Al", 12.08, -6.08, -6.23], ["Al", 14.12, -4.05, -6.23], ["Al", 16.1, -2.03, -6.24], ["Al", 8.07, -12.1, -4.21], ["Al", 10.08, -10.08, -4.23], ["Al", 12.06, -8.06, -4.22], ["Al", 14.07, -6.06, -4.24], ["Al", 16.08, -4.03, -4.23], ["Al", 8.02, -14.07, -2.2], ["Al", 10.07, -12.07, -2.2], ["Al", 12.05, -10.06, -2.19], ["Al", 14.05, -8.06, -2.19], ["Al", 18.08, -4.02, -2.19], ["Al", 8.02, -16.1, -0.16], ["Al", 12.06, -12.05, -0.17], ["Al", 14.01, -10.01, -0.15], ["Al", 16.05, -8.04, -0.16], ["Al", 18.06, -6.0, -0.16], ["Al", 14.02, -12.05, 1.86], ["Al", 16.04, -10.01, 1.85], ["Al", 18.03, -8.0, 1.83], ["Al", 4.03, -8.11, -8.24], ["Al", 6.08, -6.1, -8.23], ["Al", 8.12, -4.07, -8.23], ["Al", 8.1, -6.07, -6.23], ["Al", 10.06, -4.05, -6.18], ["Al", 12.11, -2.04, -6.21], ["Al", 14.1, -0.03, -6.22], ["Al", 6.03, -10.08, -4.17], ["Al", 8.08, -8.07, -4.19], ["Al", 10.06, -6.07, -4.21], ["Al", 12.09, -4.04, -4.23], ["Al", 14.07, -2.03, -4.19], ["Al", 16.08, -0.03, -4.17], ["Al", 6.0, -12.09, -2.17], ["Al", 10.05, -8.03, -2.15], ["Al", 12.08, -6.06, -2.18], ["Al", 14.03, -4.01, -2.17], ["Al", 16.04, -2.03, -2.17], ["Al", 8.01, -12.05, -0.13], ["Al", 10.05, -10.04, -0.13], ["Al", 12.02, -8.02, -0.12], ["Al", 14.03, -6.03, -0.13], ["Al", 16.03, -4.02, -0.13], ["Al", 7.99, -14.06, 1.88], ["Al", 10.02, -12.04, 1.89], ["Al", 12.02, -10.03, 1.89], ["Al", 14.03, -8.01, 1.87], ["Al", 16.04, -6.01, 1.86], ["Al", 18.04, -3.99, 1.89], ["Al", 16.05, -7.98, 3.89], ["Al", 18.02, -5.97, 3.88], ["Al", 4.03, -6.08, -6.2], ["Al", 6.05, -4.06, -6.21], ["Al", 8.06, -2.06, -6.18], ["Al", 4.0, -8.09, -4.13], ["Al", 8.03, -4.05, -4.17], ["Al", 10.06, -2.05, -4.16], ["Al", 12.13, 0.0, -4.18], ["Al", 14.09, 2.02, -4.15], ["Al", 6.02, -8.05, -2.14], ["Al", 8.04, -6.06, -2.14], ["Al", 12.05, -2.01, -2.14], ["Al", 14.06, -0.01, -2.15], ["Al", 6.0, -10.04, -0.11], ["Al", 8.01, -8.02, -0.1], ["Al", 10.03, -6.03, -0.1], ["Al", 12.06, -4.02, -0.11], ["Al", 14.04, -2.0, -0.11], ["Al", 16.04, 0.02, -0.12], ["Al", 5.99, -12.04, 1.89], ["Al", 8.0, -10.04, 1.89], ["Al", 10.0, -8.02, 1.92], ["Al", 12.02, -6.0, 1.92], ["Al", 14.03, -3.99, 1.91], ["Al", 16.03, -1.96, 1.91], ["Al", 7.98, -12.02, 3.91], ["Al", 9.99, -10.03, 3.91], ["Al", 12.0, -7.99, 3.92], ["Al", 14.04, -6.0, 3.9], ["Al", 16.04, -3.97, 3.88], ["Al", 14.02, -7.96, 5.91], ["Al", 16.02, -5.98, 5.94], ["Al", 4.03, -4.05, -4.13], ["Al", 6.02, -2.03, -4.16], ["Al", 8.03, 0.01, -4.18], ["Al", 4.01, -6.06, -2.11], ["Al", 12.09, 2.03, -2.13], ["Al", 14.09, 4.03, -2.12], ["Al", 6.02, -6.02, -0.08], ["Al", 8.06, -3.98, -0.1], ["Al", 12.08, 0.04, -0.08], ["Al", 14.07, 2.03, -0.1], ["Al", 6.0, -8.02, 1.94], ["Al", 8.0, -6.0, 1.93], ["Al", 10.02, -4.01, 1.96], ["Al", 12.06, -1.98, 1.98], ["Al", 14.04, 0.04, 1.93], ["Al", 5.98, -10.03, 3.94], ["Al", 7.97, -8.03, 3.93], ["Al", 9.98, -6.0, 3.95], ["Al", 12.01, -3.98, 3.95], ["Al", 14.05, -1.94, 3.95], ["Al", 16.05, 0.06, 3.95], ["Al", 5.96, -12.03, 5.98], ["Al", 7.93, -10.03, 5.97], ["Al", 16.03, -1.89, 5.98], ["Al", 11.96, -8.01, 7.99], ["Al", 14.01, -5.97, 7.98], ["Al", 16.01, -3.93, 7.99], ["Al", 2.03, -4.04, -2.08], ["Al", 4.01, -2.02, -2.07], ["Al", 6.0, -0.02, -2.08], ["Al", 3.99, -4.03, -0.04], ["Al", 6.01, -2.01, -0.05], ["Al", 8.04, 0.0, -0.06], ["Al", 10.05, 1.98, -0.07], ["Al", 3.99, -6.0, 1.97], ["Al", 6.0, -4.01, 1.95], ["Al", 7.99, -1.99, 1.98], ["Al", 10.02, 0.04, 1.98], ["Al", 12.02, 2.03, 1.98], ["Al", 3.99, -7.99, 3.96], ["Al", 5.99, -6.0, 3.98], ["Al", 7.98, -3.98, 3.98], ["Al", 10.0, -1.98, 3.98], ["Al", 12.01, 0.03, 3.99], ["Al", 5.99, -7.98, 6.0], ["Al", 7.96, -5.97, 6.02], ["Al", 9.98, -3.97, 6.01], ["Al", 11.98, -1.96, 6.01], ["Al", 5.96, -9.99, 8.03], ["Al", 7.93, -7.98, 8.06], ["Al", 9.94, -5.97, 8.04], ["Al", 2.0, -2.01, -0.02], ["Al", 4.0, -0.02, -0.04], ["Al", 6.02, 1.98, -0.05], ["Al", 1.99, -4.03, 1.97], ["Al", 4.02, -2.0, 1.96], ["Al", 6.02, 0.0, 1.98], ["Al", 3.99, -4.0, 4.0], ["Al", 4.0, -6.0, 6.03], ["Al", 3.97, -7.96, 8.06], ["Al", 3.95, -9.98, 10.06], ["Ge", 16.08, -14.12, -2.3], ["Ge", 20.07, -10.05, -2.25], ["Ge", 16.0, -11.94, -0.21], ["Ge", 8.15, -6.15, -10.29], ["Ge", 6.04, -10.13, -8.4], ["Ge", 12.11, -4.11, -8.22], ["Ge", 6.05, -12.13, -6.2], ["Ge", 16.06, -6.04, -2.21], ["Ge", 10.0, -14.04, -0.16], ["Ge", 6.05, -8.13, -6.23], ["Ge", 8.05, -10.07, -2.15], ["Ge", 14.04, -10.02, 3.91], ["Ge", 6.04, -6.1, -4.22], ["Ge", 10.1, -4.1, -2.2], ["Ge", 18.01, -3.93, 5.92], ["Ge", 16.11, 1.98, -6.22], ["Ge", 5.99, -4.05, -2.09], ["Ge", 7.98, -1.96, -2.14], ["Ge", 10.09, 0.05, -2.21], ["Ge", 3.97, -8.04, -0.06], ["Ge", 10.11, -1.98, 0.04], ["Ge", 9.91, -8.02, 5.98], ["Ge", 11.99, -5.96, 6.03], ["Ge", 14.08, -3.91, 5.95], ["Ge", 12.01, 4.05, -0.06]]}, "run_times": ["relaxations with the learned potential PET-MAD, and not DFT, 4 runs (208 atoms): 47 to 49 s each on 4 vCPUs (AMD EPYC).", "PBEsol relaxation, in VASP, 4 runs (208 atoms): 243 to 1,166 s each on 32 vCPUs (AMD EPYC, Intel Xeon).", "r²SCAN single point with optical matrix elements, in VASP, 6 runs (208 atoms): 614 to 2,141 s each on 32 vCPUs (AMD EPYC).", "PBEsol single point with optical matrix elements, in VASP, 6 runs (208 atoms): 307 to 906 s each on 32 vCPUs (AMD EPYC, Intel Xeon).", "LDA single point with optical matrix elements, in VASP, 6 runs (208 atoms): 200 to 1,924 s each on 32 vCPUs (AMD EPYC)."]}